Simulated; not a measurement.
{"formula": "Bi3B5O12", "space_group": "Pnma", "property": "point defect", "of": {"defect": "interstitial H"}, "method": {"name": "DD-RSH-CAM supercell at one k-point, with the atoms held where r²SCAN+rVV10 left them after a search in PBEsol, and corrected for its size", "program": "VASP 6.6.1, with our DFT code for the band gap and the permittivities, and pydefect 0.10.1 for the correction", "known_error": "Hydrogen's levels were 0.13 eV from measured ones on average in eight semiconductors, though in wide gaps it came out deep where a shallow state is also seen."}, "notes": ["Charges from +1 to −1 were calculated, in a supercell of 160 atoms whose images lie 10.1 Å apart. There, at one mean-value k-point, away from Γ, VASP relaxed eleven defect structures with PBEsol, and then, with r²SCAN+rVV10, the best at each charge that the defect held. A relaxation stops, often at its first step in the second functional, once it is predicted to gain under 4 meV more in the first or 8 meV in the second, and that gain is counted. One that runs out of steps may have up to 50 meV left. The size correction (after Kumagai and Oba) uses a static permittivity of 9.3 to 16.3 by axis.", "VASP then ran DD-RSH-CAM on four of the defect's structures and on the perfect cell, with the atoms held. Those are the states that were stable in r²SCAN or might become so, and the hybrid hasn't tested any other charge. The valence-band top is the perfect cell's highest level, moved by r²SCAN's step from its k-point to the true top, and the gap of 5.9 eV is DD-RSH-CAM's by our DFT code. These values leave out spin–orbit coupling, which narrows the ground state's gap by 0.42 eV. DD-RSH-CAM's share of exact exchange falls from 100% at short range to 26% at long range, which is the inverse of the crystal's electronic permittivity, and is half way between at 0.4 Å.", "Only its likeliest places were calculated, so a lower one may have been missed. Only the nearest neighbours are listed, so longer bonds may be left out.", "In our tests on nine oxides of Zn, Cd or main-group metals, DD-RSH-CAM's gap was always wider than the measured one, by 0.7 eV on average. So this gap may be too wide, and levels may lie nearer one edge or both than is given.", "The remaining notes are on the crystal's structure and ground state.", "Without spin–orbit coupling, a wide gap in r²SCAN+rVV10 of an oxide of Bi is typically within about 10% of the measured edge of absorption.", "With spin–orbit coupling a gap in r²SCAN+rVV10 is usually too narrow, so it needn't be nearer the real one than the gap without."], "caution": "Some of these results are doubtful; see the notes after them.", "values": {"host_band_gap_eV": 5.91, "stable_charges": [1, -1], "transition_levels": [{"charges": "+1/-1", "above_valence_band_eV": 4.21, "below_conduction_band_eV": 1.7}]}, "structure": {"cell": {"a": 6.524, "b": 7.714, "c": 18.446}, "sites": [["Bi", "4c", 0.0374, 0.25, 0.1857], ["Bi", "8d", 0.0136, 0.5149, 0.5968], ["B", "4c", 0.2043, 0.25, 0.9888], ["B", "4c", 0.3315, 0.25, 0.4812], ["B", "4c", 0.4352, 0.25, 0.6109], ["B", "8d", 0.1285, 0.5954, 0.2313], ["O", "4c", 0.0291, 0.25, 0.0405], ["O", "4c", 0.1378, 0.25, 0.9141], ["O", "4c", 0.1849, 0.25, 0.4265], ["O", "4c", 0.276, 0.25, 0.5532], ["O", "4c", 0.3399, 0.25, 0.1476], ["O", "4c", 0.3789, 0.25, 0.7692], ["O", "8d", 0.1126, 0.5932, 0.1569], ["O", "8d", 0.1488, 0.057, 0.2666], ["O", "8d", 0.1739, 0.5914, 0.5011]], "relaxed_in": "r²SCAN+rVV10", "starting_structure": "a calculated one from the Materials Project"}, "ground_state": {"method": "r²SCAN+rVV10", "program": "our DFT code", "energy_above_hull_meV_per_atom": 16, "magnetic_order": "none"}, "notes_on_the_results": {"notes": ["As the Fermi level rises through the gap, the defect's charge goes from +1 to −1. (+1/−1) lies 4.21 eV above the valence-band top and 1.70 eV below the conduction-band bottom. It takes more than one electron at once (negative U), and there the charge 0 lies 0.49 eV higher.", "Counting from the valence-band top, the study from r²SCAN+rVV10's energies, in HSE06's gap of 4.7 eV, has (+1/−1) at 3.09 eV. That puts (+1/−1) 1.60 eV below HSE06's conduction-band bottom.", "At a charge of +1, it has 1 O at 1.00 Å, and one Bi atom has moved 0.7 Å away from it. At a charge of −1, it has 1 B at 1.24 Å.", "At a charge of 0, DD-RSH-CAM leaves a force of 1.1 eV/Å, net of any in the perfect cell, on an atom of a localised state that misses being stable by 0.49 eV, so that state might gain up to some tenths of an eV by relaxing.", "The remaining notes are on the crystal's structure and ground state.", "The ground state's band edges weren't searched for again with spin–orbit coupling, so its gap with that may be too wide."]}, "run_times": {"this_property": ["Our DFT code, r²SCAN DFPT permittivity and Born charges with their ground state (80 atoms, 12 k-points, further k-points of its own for the field's response): 74 s on 16 vCPUs (AMD EPYC).", "Our DFT code, RPA@r²SCAN dielectric matrix at one q-point with its ground state (80 atoms, 2 k-points, 3,872 empty bands, 100 eV screening cutoff): 14 min on 16 vCPUs (Intel Xeon).", "Our DFT code, DD-RSH-CAM single point (80 atoms, 9 k-points): 4.2 min on 32 vCPUs (Intel Xeon).", "Our DFT code, DD-RSH-CAM's screened stand-in single point with band energies (80 atoms, 9 k-points, bands at 5 k-points): 15 min on 32 vCPUs (Intel Xeon).", "Our DFT code, r²SCAN single point, 2 runs (80 atoms): 17 s (12 k-points) and 36 s (48 k-points) on 16 vCPUs (AMD EPYC).", "Our DFT code, r²SCAN single point with band energies, 3 runs (80 atoms, 12 k-points): from 23 s (bands at 7 k-points) to 51 s (bands at 22 k-points) on 16 vCPUs, summing to 1.7 min.", "Our DFT code, HSE06 single point with band energies (80 atoms, 9 k-points, bands at 5 k-points): 8.7 min on 32 vCPUs (AMD EPYC).", "Our DFT code, r²SCAN single point with band energies (80 atoms, 30 k-points, bands at 4 k-points): 28 s on 16 vCPUs (Intel Xeon Platinum 8375C).", "Our DFT code, r²SCAN DFPT Γ-point phonons, permittivity and Born charges with their ground state (80 atoms, 12 k-points, further k-points of its own for the field's response): 4.8 min on 16 vCPUs (AMD EPYC).", "pydefect, finite-size charge corrections, 21 runs: 2 to 12 s each on 4 vCPUs, summing to 99 s.", "Its runs, timed or not, include those on the perfect crystal, and the semilocal search for the defect's structures."]}}